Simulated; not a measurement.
{"formula": "HfAl2", "space_group": "Fd-3m", "property": "relaxed structure and formation energy", "method": {"name": "r²SCAN", "program": "dft", "known_error": "On alloys and other crystals with few anions or none in our tests, it missed measured formation enthalpies by 0.05 eV per atom and volumes by 1.5% on average. Its competing phases and elements may have used any of our builds. Put on one zero, their energies agreed within 0.13 meV per atom in nine of ten, but about one magnetic run in fifty ended in another state."}, "notes": ["A learned potential took the relaxation's first steps, and DFT finished it. No distortion of lower symmetry was looked for, except any that an order of spins or orbitals brings, so the crystal may be unstable against one.", "The values with spin–orbit coupling rest on a further run, with no atom moved. All the others leave it out.", "The hull is built from a list of measured and predicted phases of these elements, in the same method. Most of those were relaxed by a learned potential and then loosely by DFT, which in a few left the potential's cell as it was.", "In our tests the cohesive energies of 22 transition metals missed by 0.4 eV per atom on average, and a compound carries its elements' errors in proportion.", "The states at the Fermi level are averaged over about 0.1 eV.", "The formation energy is relative to hcp Hf and fcc Al."], "structure": {"origin_choice": 2, "cell": {"a": 7.433}, "sites": [["Hf", "8a", 0.125, 0.125, 0.125], ["Al", "16d", 0.5, 0.5, 0.5]], "relaxed_in": "r²SCAN", "before_relaxation": {"source": "a calculated one from the Open Quantum Materials Database", "space_group": "Fd-3m", "origin_choice": 2, "cell": {"a": 7.462}, "sites": [["Hf", "8a", 0.125, 0.125, 0.125], ["Al", "16d", 0.5, 0.5, 0.5]]}}, "values": {"formation_energy_eV_per_atom": -0.508, "energy_above_hull_meV_per_atom": 0, "cohesive_energy_eV_per_atom": 5.02, "band_gap_eV": 0.0, "states_at_fermi_level_per_eV_per_atom": 0.23, "unenhanced_sommerfeld_coefficient_mJ_per_K2_per_mol_of_atoms": 0.53, "density_g_per_cm3": 7.52, "volume_Å3_per_atom": 17.11, "magnetic_order": "none", "formation_energy_with_spin_orbit_eV_per_atom": -0.509, "band_gap_with_spin_orbit_eV": 0.0, "states_at_fermi_level_with_spin_orbit_per_eV_per_atom": 0.24, "dimensions_of_bonding": 3, "is_polar": false, "nearest_neighbours_Å": {"Al–Al": 2.63, "Hf–Al": 3.08}, "neighbours": {"Hf": "12 Al at 3.08 Å and 4 Hf at 3.22 Å", "Al": "6 Al at 2.63 Å and 6 Hf at 3.08 Å [icosahedron]"}, "lowest_mixture_of_other_formulas": [{"formula": "Hf2Al3", "space_group": "Fdd2", "share_of_atoms": 0.556, "formation_energy_eV_per_atom": -0.48, "structure_is_from": "the Materials Project"}, {"formula": "HfAl3", "space_group": "I4/mmm", "share_of_atoms": 0.444, "formation_energy_eV_per_atom": -0.439, "structure_is_from": "the Materials Project"}], "energy_above_that_mixture_meV_per_atom": -47}, "measured": ["Measured on HfAl2 (P63/mmc): density 7.532 g/cm³ (X-ray)."], "notes_on_the_results": {"notes": ["Another structure of this formula, one from the Materials Project in space group P6_3/mmc, lies 4 meV per atom below the crystal, which counts as a tie, and has nearly the same volume.", "No lower state came from starting with parallel or opposed spins. The first, coarse run had moments, which died in the relaxation.", "Its electrons could fill whole bands, but these overlap the next by at least 0.80 eV."]}, "run_times": {"relaxation_and_ground_state": ["The learned potential PET-MAD, first guess at the structure, which DFT may not use (6 atoms): 9 s on 4 vCPUs (AMD EPYC).", "r²SCAN single point, 11 runs: from 4 s (6 atoms, 7×7×7 k-mesh, light settings) to 13 s (12 atoms, 256 k-points, spin-polarised, light settings) on 4 vCPUs, summing to 72 s.", "r²SCAN single point (12 atoms, 216 k-points, spin-polarised, light settings): 6 s on 16 vCPUs (AMD EPYC).", "r²SCAN relaxation, 2 runs (6 atoms, 7×7×7 k-mesh, spin-polarised, 4 steps): 9 to 19 s each on 4 vCPUs.", "r²SCAN single point with band energies (6 atoms, 432 k-points, bands at 83 k-points): 7 s on 4 vCPUs (AMD EPYC).", "r²SCAN single point with density of states (6 atoms, 6×6×6 k-mesh, 12×12×12 k-mesh for the density of states): 7 s on 4 vCPUs (AMD EPYC).", "r²SCAN+SOC single point with density of states (6 atoms, 6×6×6 k-mesh, 12×12×12 k-mesh for the density of states): 8 s on 16 vCPUs (AMD EPYC).", "Together these used 12 vCPU-minutes."]}}